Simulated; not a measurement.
{"formula": "ScMgAu4", "space_group": "C2/m", "property": "relaxed structure and formation energy", "method": {"name": "r²SCAN", "program": "our DFT code", "known_error": "On alloys and other crystals with few anions or none in our tests, it missed measured formation enthalpies by 0.05 eV per atom and volumes by 1.5% on average. Its competing phases and elements may have used any of our builds. Put on one zero, their energies agreed within 0.13 meV per atom in nine of ten, but about one magnetic run in fifty ended in another state."}, "notes": ["A learned potential took the relaxation's first steps, and DFT finished it. No distortion of lower symmetry was looked for, except any that an order of spins or orbitals brings, so the crystal may be unstable against one.", "The values with spin–orbit coupling rest on a further run, with no atom moved. All the others leave it out. In our tests on six compounds, our DFT code and VASP differed by 0.01 eV per atom on average in the coupling's effect on the formation energy.", "The hull is built from a list of measured and predicted phases of these elements, in the same method. Most of those were relaxed by a learned potential and then loosely by DFT, which in a few left the potential's cell as it was.", "In our tests the cohesive energies of 22 transition metals missed by 0.4 eV per atom on average, and a compound carries its elements' errors in proportion.", "The states at the Fermi level are averaged over about 0.1 eV.", "A label such as Au1 counts that element's sites, in the structure's order.", "The formation energy is relative to hcp Sc (ferromagnetic in r²SCAN, unlike the real metal; the moments lower that metal by about 40 meV per Sc atom), hcp Mg and fcc Au.", "Our list of phases has no other structure of this formula, so none was compared."], "values": {"formation_energy_eV_per_atom": -0.663, "energy_above_hull_meV_per_atom": 13, "cohesive_energy_eV_per_atom": 3.9, "band_gap_eV": 0.0, "states_at_fermi_level_per_eV_per_atom": 0.4, "unenhanced_sommerfeld_coefficient_mJ_per_K2_per_mol_of_atoms": 0.95, "density_g_per_cm3": 13.17, "volume_Å3_per_atom": 18.02, "magnetic_order": "none", "formation_energy_with_spin_orbit_eV_per_atom": -0.673, "band_gap_with_spin_orbit_eV": 0.0, "states_at_fermi_level_with_spin_orbit_per_eV_per_atom": 0.41, "dimensions_of_bonding": 3, "is_polar": false, "nearest_neighbours_Å": {"Mg–Au": 2.84, "Au–Au": 2.85, "Sc–Au": 2.87}, "neighbours": {"Sc": "10 Au (8 at 2.87 and 2 at 2.96 Å), 2 Mg at 3.47 Å and 2 Sc at 3.55 Å", "Mg": "10 Au (4 at 2.84, 4 at 2.86 and 2 at 2.97 Å)", "Au1": "5 Au (1 at 2.85, 2 at 2.91 and 2 at 2.94 Å), 2 Mg at 2.86 Å and 3 Sc (2 at 2.87 and 1 at 2.96 Å)", "Au2": "3 Mg (2 at 2.84 and 1 at 2.97 Å), 5 Au (1 at 2.85, 2 at 2.91 and 2 at 2.92 Å) and 2 Sc at 2.87 Å"}, "shortest_distances_of_other_pairs_Å": {"Mg–Mg": 3.55}, "lowest_mixture_of_other_formulas": [{"formula": "ScAu2", "space_group": "I4/mmm", "share_of_atoms": 0.5, "formation_energy_eV_per_atom": -0.874, "structure_is_from": "the Materials Project"}, {"formula": "Mg2Au3", "space_group": "I4/mmm", "share_of_atoms": 0.278, "formation_energy_eV_per_atom": -0.533, "structure_is_from": "Alexandria"}, {"formula": "MgAu3", "space_group": "Cmcm", "share_of_atoms": 0.222, "formation_energy_eV_per_atom": -0.408, "structure_is_from": "the Materials Project"}], "energy_above_that_mixture_meV_per_atom": 13}, "structure": {"cell": {"a": 9.413, "b": 3.551, "c": 6.937, "beta": 111.18}, "sites": [["Sc", "2a", 0, 0, 0], ["Mg", "2c", 0, 0, 0.5], ["Au", "4i", 0.3367, 0, 0.1709], ["Au", "4i", 0.3389, 0, 0.6673]], "relaxed_in": "r²SCAN", "before_relaxation": {"source": "a calculated one from the Alexandria database", "space_group": "C2/m", "cell": {"a": 9.522, "b": 3.547, "c": 7.049, "beta": 111.29}, "sites": [["Sc", "2a", 0, 0, 0], ["Mg", "2c", 0, 0, 0.5], ["Au", "4i", 0.337, 0, 0.1702], ["Au", "4i", 0.3391, 0, 0.6683]]}}, "notes_on_the_results": {"notes": ["No lower state came from starting with parallel or opposed spins."]}, "run_times": {"relaxation_and_ground_state": ["The learned potential PET-MAD, first guess at the structure, which DFT may not use (6 atoms): 18 s on 4 vCPUs (AMD EPYC).", "Our DFT code, r²SCAN single point, 6 runs (6 atoms): from 7 s (288 k-points, light settings) to 28 s (945 k-points) on 4 vCPUs (AMD EPYC), summing to 90 s.", "Our DFT code, r²SCAN single point, 4 runs (12 atoms, 144 k-points, spin-polarised, light settings): 8 to 15 s each on 16 vCPUs (AMD EPYC), summing to 41 s.", "Our DFT code, r²SCAN relaxation, 2 runs (6 atoms): 9 s (450 k-points, 5 steps) and 12 s (945 k-points, 4 steps) on 16 vCPUs (AMD EPYC).", "Our DFT code, r²SCAN single point with band energies (6 atoms, 480 k-points, bands at 516 k-points): 10 s on 16 vCPUs (AMD EPYC).", "Our DFT code, r²SCAN single point with density of states (6 atoms, 192 k-points, 1,536-point k-mesh for the density of states): 7 s on 16 vCPUs (AMD EPYC).", "Our DFT code, r²SCAN+SOC single point with density of states (6 atoms, 192 k-points, 1,536-point k-mesh for the density of states): 23 s on 16 vCPUs (AMD EPYC).", "Together these used 34 vCPU-minutes."]}}